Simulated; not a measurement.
{"formula": "La2CoSnO6", "space_group": "P2_1/c", "property": "orbital make-up of the electronic states", "method": {"name": "r²SCAN+U (U = 2.3 eV on Co), with Löwdin's projections of the states", "program": "our DFT code", "known_error": "In our tests on eleven compounds of Cr to Ni, VASP's U, which acts on other orbitals than our DFT code's, gave the d states 1 to 9 points more of the valence edge, in one made the lowest empty state another band's, and moved the d states' centre up by up to 0.4 eV and the anion's p down by up to 0.6 in the five where those were compared, while another choice of orbitals often changes a share by 10 to 60% of itself."}, "notes": ["Our DFT code projects the states on free atoms' orbitals, made orthogonal by Löwdin's method, and our own script averages over energy, so counts and shares are approximate.", "A shell's centre is the mean energy of the middle 80% of its filled states, over all its element's atoms, and its marks are the means around their 10% and 90% points. Its count includes its share of the bonds, so a formally empty shell has one too.", "What a shell has below the lowest energy that is counted, as in the 2s bands of N, O and F, is left out, so its count can be short.", "Energies are from the valence-band top, and states are counted down to −12 eV, or −17 for Sn 5s. A shell may have gaps between its marks, so its centre is a mean and needn't be a level. Weight in a distant band can pull a mark far out, and the centre too.", "The U lowers the filled states of the shell that it acts on and raises the empty ones, so these figures depend on its size.", "The shares of the highest filled and the lowest empty state are means over any states that are degenerate with them. Those within 0.3 eV can differ, since a flatter band nearby can outweigh that state.", "The rest of the states lies in shells that aren't named, such as most elements' outer s, or in no orbital, as between the atoms. Most metals' empty p shells aren't projected on, so their neighbours' counts and shares take in part of that weight.", "The d shell of La is wide enough to take in part of the neighbours' states, so its weight in the filled states can be too high.", "The f shell of La is empty in the free atom, so its count is mixed in from other states, and its weight in the filled states depends much on the projection.", "r²SCAN puts the empty f levels of La too low, so their share of the lowest empty states can be too high.", "These states are calculated without spin–orbit coupling, which would split Sn 5p.", "The remaining notes are on the crystal's structure and ground state.", "In our tests on oxides, the gap in r²SCAN with a U missed measured ones by 0.5 eV on average, and was about as often too wide as too narrow.", "r²SCAN+U can choose the wrong magnetic order, or give one to a crystal that really has none."], "caution": "The crystal's structure or ground state is in some doubt; see the notes after the results.", "values": {"filled_shells": {"La 5d": {"electrons_per_atom": 1.1, "centre_eV": -3.08, "lower_mark_eV": -5.1, "upper_mark_eV": -1.6}, "La 4f": {"electrons_per_atom": 0.2, "centre_eV": -2.21, "lower_mark_eV": -4.3, "upper_mark_eV": -1.0}, "Co 3d": {"electrons_per_atom": 7.2, "centre_eV": -2.52, "lower_mark_eV": -4.9, "upper_mark_eV": -0.2}, "Sn 5s": {"electrons_per_atom": 0.6, "centre_eV": -6.96, "lower_mark_eV": -7.6, "upper_mark_eV": -4.4}, "Sn 5p": {"electrons_per_atom": 0.8, "centre_eV": -4.32, "lower_mark_eV": -5.3, "upper_mark_eV": -2.3}, "O 2p": {"electrons_per_atom": 5.0, "centre_eV": -2.57, "lower_mark_eV": -5.0, "upper_mark_eV": -1.1}}, "shares_within_0.3_eV_of_the_valence_band_top_percent": {"Co 3d": 62, "O 2p": 34, "La 5d": 1, "La 4f": 1, "the rest": 2}, "shares_within_0.3_eV_of_the_conduction_band_bottom_percent": {"Co 3d": 87, "O 2p": 4, "La 4f": 3, "La 5d": 2, "Sn 5s": 1, "the rest": 2}, "shares_of_the_highest_filled_state_percent": {"Co 3d": 54, "O 2p": 42, "La 5d": 1, "La 4f": 1, "the rest": 1}, "shares_of_the_lowest_empty_state_percent": {"Co 3d": 84, "O 2p": 5, "La 4f": 3, "Sn 5s": 3, "La 5d": 2, "the rest": 3}}, "structure": {"cell": {"a": 5.645, "b": 5.79, "c": 9.808, "beta": 124.94}, "sites": [["La", "4e", 0.2368, 0.0489, 0.7496], ["Co", "2a", 0, 0, 0], ["Sn", "2d", 0.5, 0, 0.5], ["O", "4e", 0.158, 0.2013, 0.4506], ["O", "4e", 0.2486, 0.7087, 0.4475], ["O", "4e", 0.3493, 0.0305, 0.2532]], "relaxed_in": "r²SCAN+U (U = 2.3 eV on Co)", "starting_structure": "a calculated one from the Alexandria database"}, "ground_state": {"method": "r²SCAN+U", "program": "our DFT code", "energy_above_hull_meV_per_atom": 0, "magnetic_order": "antiferromagnetic"}, "notes_on_the_results": {"notes": ["The remaining notes are on the crystal's structure and ground state.", "The electrons with a U may settle in several states, and this is the lowest that a search found in this cell."]}, "run_times": {"this_property": ["Our DFT code, r²SCAN+U single point with density of states (40 atoms, 3×3×3 k-mesh, 7×7×7 k-mesh for the density of states, spin-polarised): 3.3 min on 16 vCPUs (AMD EPYC)."]}}